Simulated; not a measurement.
{"formula": "YRhZn", "space_group": "Cmcm", "property": "barrier to an atom's migration", "of": {"atom": "Rh", "mechanism": "interstitial", "path": "the easiest"}, "method": {"name": "r²SCAN in a supercell, on paths from nudged elastic bands in the learned potential PET-MAD", "program": "The DFT code, with UPET 0.3.1 and ASE 3.30 for the paths"}, "notes": ["The barrier is the least energy, above the lowest form of one isolated interstitial, at which the hops that were found join into an endless path. The energy to make the interstitial, its binding to other defects, and zero-point motion are left out.", "The supercell has 48 atoms and repeats every 9.9 Å, with the crystal's lattice held. The interstitial is neutral, since the crystal is a metal.", "The potential's own values, the hops' lengths and the size corrections come from structures that the learned potential PET-MAD relaxed and DFT didn't. The potential was trained on r²SCAN.", "Each energy has its own size correction, for the strain between the defect and its periodic copies, which the potential finds in a cell of 288 atoms.", "Fixed settings of the search for hops, unless a run says otherwise: BFGS relaxes the defect's forms to 0.015 eV/Å or for 150 steps, whichever comes first. A band starts with 5 to 9 images between its ends, and has springs of 1 eV/Å² and the improved tangent. FIRE moves it to 0.3 eV/Å or for 25 steps, and then, with its top image climbing and looser limits for the others, to 0.04 eV/Å or for 80 steps. A band that passes a resting place is split there. A top image that hasn't settled is then moved on its own, by BFGS. A hop is given up if its ends relax to other places, if over 0.12 eV/Å is left on its top image, or if an atom jumps over 2.2 Å between images. In a larger cell BFGS relaxes each form and saddle to 0.01 eV/Å or for 110 steps, with a saddle kept from moving along its band. Any band still running 120 minutes into the search is stopped, and so is any relaxation at 180 minutes.", "Fixed settings of DFT's correction of a hop: it takes up to 10 quasi-Newton steps, which start from the potential's force constants and move no atom over 0.2 Å. They end once the next is predicted to change the energy by under 0.02 eV, or 0.06 after the last that is allowed, and that change is added. A saddle whose first forces reach 0.15 eV/Å (rms) is also tested by a step off it."], "caution": "The crystal's structure or ground state is in some doubt; see the notes after the results.", "values": {"barrier_eV": 0.77, "path_crosses_the_crystal": "in the ac plane", "hops_calculated_in_DFT": [{"between": "two like interstitial sites", "length_Å": 3.88, "saddle_above_the_lowest_form_eV": 0.77}], "neighbours_of_the_moving_atom": {"at_the_limiting_saddle": "2 Y at 2.38 Å, 2 Zn at 2.58 Å and 2 Rh at 2.64 Å", "nearest_other_atom_there": "Y at 3.28 Å", "nearest_Y_there_had_they_not_moved": "1.78 Å"}, "size_correction_in_the_barrier_eV": -0.02, "by_the_learned_potential_alone": {"barrier_eV": 0.95, "energies_along_the_limiting_hop_without_size_correction_eV": [0.0, 0.21, 0.61, 0.87, 0.98, 0.87, 0.61, 0.19, 0.01], "limiting_hop_bows_by_Å": 0.1}}, "structure": {"cell": {"a": 4.118, "b": 9.812, "c": 5.568}, "sites": [["Y", "4c", 0, 0.2912, 0.25], ["Rh", "4c", 0, 0.5848, 0.25], ["Zn", "4a", 0, 0, 0]], "relaxed_in": "r²SCAN", "starting_structure": "a calculated one from the Alexandria database"}, "ground_state": {"method": "r²SCAN", "program": "dft", "energy_above_hull_meV_per_atom": 16, "magnetic_order": "none"}, "notes_on_the_results": {"notes": ["As the potential relaxes it, without DFT, the interstitial is at (0.00, 0.15, 0.75), with 2 Zn at 2.43 Å and 3 Y at 2.51 to 2.90 Å.", "On the potential's interstitial and saddle, r²SCAN found forces of 0.08 eV/Å (rms). Relaxing them in r²SCAN moved atoms by up to 0.09 Å. That took 1 step for the interstitial and 1 step for the saddle.", "Joining hops into one network in all three directions takes 1.70 eV without a size correction, by a calculation that rests partly on structures which only the potential relaxed.", "In the supercell the potential has 0.98 eV for the saddle that limits its own easiest path, and on the same structures, with no atom moved, a second potential, PET-OMat, has 0.89 eV.", "The search follows a limited number of forms and hops, and can miss a lower path. Of 14 candidate hops, all were followed to a saddle, and 4 of those proved to be several hops in a row.", "The remaining notes are on the crystal's structure and ground state.", "The crystal lies 16 meV per atom above another structure of this formula, one from the Materials Project in space group Pnma."]}, "run_times": {"this_property": ["The learned potential PET-MAD, relaxations and nudged elastic bands for an interstitial's hops (49 atoms, at least 14 paths, minima and saddles relaxed again with 289 atoms): 33 min on 16 vCPUs (AMD EPYC).", "The learned potential PET-MAD, finite-difference Hessian to precondition DFT's steps, 2 runs (49 atoms): 46 s each on 4 vCPUs (AMD EPYC).", "r²SCAN single point, 4 runs (49 atoms, 75 k-points): 1.9 to 4.9 min each on 16 vCPUs, summing to 13 min.", "Together these used 12 vCPU-hours."]}}